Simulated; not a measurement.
{"series": "A molecule breaks one of a surface atom's bonds (the etchant: HF; the proton's relay: none; the surface: β-Si₃N₄(10-10) with 4.5 NH₂ and 4.5 NH per nm²; the site: 1; the bond: to *N (a back bond); the atom's bonds to the solid: 3)", "what_changes": "the atom's end groups", "about": "These values are gathered from the members' own records, and the series may have further members that aren't given here. A pair of members is compared in the methods that have both. The methods disagree on it if two put it in opposite orders, each by more than any stated margin, and it's otherwise too close to tell if one is within that margin. Signs are counted likewise. A percentage is null where the mean size is within the margin. Agreement between methods doesn't show that they're right.", "quantities": [{"quantity": "the barrier from the lowest earlier minimum on the surface to the saddle, in eV", "methods_and_checks": ["Plane-wave PAW DFT on slabs in VASP 6.6.1, with no zero-point terms. A learned potential proposed the structures, r²SCAN+rVV10 converged them, and any other method is a single point on those. Where 17 saddles from the same search were set against experiments, mostly for small molecules on silicon and metals, r²SCAN+rVV10's energy from the gas was off by 0.38 eV on average (70% of their mean size), and too low in 16. Against seven measured activation energies of eliminations from silanes, halodisilanes and germanes in the gas, r²SCAN+rVV10 with zero-point terms was off by 0.18 eV on average (8%), and missed our mark on the changes between like reactions (0.28 eV off, or about 100% of their mean size). On those molecules ωB97M-V (7%) and CCSD(T) (5%) met our marks. The highest step of one atom's removal didn't predict the measured activation energies of eight whole etches of Si and SiO₂, and missed our mark. Three of those, all by halogens or their atoms, had a stage for which no path to a stable product was found, and the other five were off by 0.8 eV on average (about 80%). These checks, and any counts of repeated searches, are from calculations in our DFT code, another code. The quickest 26 of 28 steps that were searched afresh in both codes had the same sort of outcome, though in one a search found only a part of the path. Their r²SCAN+rVV10 barriers and other energies differed by a mean 0.018 eV (under 2%), and by at most 0.05 eV but for two reaction energies (0.13 and 0.28 eV), whose searches probably found different products. The other 2 weren't compared. RPBE has no dispersion term, so can put a state that dispersion binds, as it does a large adsorbed molecule, far too high. The methods' agreement is therefore also counted without it. A value “on a cluster” is a hybrid's on the slab, corrected to the named method on a cluster that is cut from it, and so isn't independent of that hybrid's."], "members": [{"member": "(NH₂)", "note": "Its own record lists a doubt.", "r²SCAN+rVV10": 1.7, "CCSD(T) on a cluster": 1.96, "HSE06-D3(BJ)": 1.82, "rev-vdW-DF2": 1.6, "RPBE": 1.67, "ωB97M-V on a cluster": 1.83}, {"member": "F", "note": "Its own record lists a doubt.", "r²SCAN+rVV10": 1.87, "CCSD(T) on a cluster": 2.13, "HSE06-D3(BJ)": 1.98, "rev-vdW-DF2": 1.79, "RPBE": 1.87, "ωB97M-V on a cluster": 2.0}], "agreement": {"margin": 0.03, "all methods but CCSD(T) on a cluster and RPBE and ωB97M-V on a cluster": {"on_each_member's_sign": {"agree": 2, "disagree": 0}, "on_each_pair's_order": {"agree": 1, "disagree": 0}}, "all methods": {"on_each_member's_sign": {"agree": 2, "disagree": 0}, "on_each_pair's_order": {"agree": 1, "disagree": 0}}, "HSE06-D3(BJ) against r²SCAN+rVV10": {"on_each_member's_sign": {"agree": 2, "disagree": 0}, "on_each_pair's_order": {"agree": 1, "disagree": 0}, "mean_difference": 0.115, "mean_absolute_difference_as_percent_of_the_mean_size": 6.4, "mean_absolute_difference_in_changes_between_members_as_percent_of_their_mean_size": 5.9}, "rev-vdW-DF2 against r²SCAN+rVV10": {"on_each_member's_sign": {"agree": 2, "disagree": 0}, "on_each_pair's_order": {"agree": 1, "disagree": 0}, "mean_difference": -0.09, "mean_absolute_difference_as_percent_of_the_mean_size": 5.0, "mean_absolute_difference_in_changes_between_members_as_percent_of_their_mean_size": 11.8}, "CCSD(T) on a cluster against r²SCAN+rVV10": {"on_each_member's_sign": {"agree": 2, "disagree": 0}, "on_each_pair's_order": {"agree": 1, "disagree": 0}, "mean_difference": 0.26, "mean_absolute_difference_as_percent_of_the_mean_size": 14.6, "mean_absolute_difference_in_changes_between_members_as_percent_of_their_mean_size": 0.0}, "RPBE against r²SCAN+rVV10": {"on_each_member's_sign": {"agree": 2, "disagree": 0}, "on_each_pair's_order": {"agree": 1, "disagree": 0}, "mean_difference": -0.015, "mean_absolute_difference_as_percent_of_the_mean_size": 0.8, "mean_absolute_difference_in_changes_between_members_as_percent_of_their_mean_size": 17.6}, "ωB97M-V on a cluster against r²SCAN+rVV10": {"on_each_member's_sign": {"agree": 2, "disagree": 0}, "on_each_pair's_order": {"agree": 1, "disagree": 0}, "mean_difference": 0.13, "mean_absolute_difference_as_percent_of_the_mean_size": 7.3, "mean_absolute_difference_in_changes_between_members_as_percent_of_their_mean_size": 0.0}}}, {"quantity": "the largest rise on the whole way from the reactants to the products, any desorption included, in eV", "methods_and_checks": ["Plane-wave PAW DFT on slabs in VASP 6.6.1, with no zero-point terms. A learned potential proposed the structures, r²SCAN+rVV10 converged them, and any other method is a single point on those. Where 17 saddles from the same search were set against experiments, mostly for small molecules on silicon and metals, r²SCAN+rVV10's energy from the gas was off by 0.38 eV on average (70% of their mean size), and too low in 16. Against seven measured activation energies of eliminations from silanes, halodisilanes and germanes in the gas, r²SCAN+rVV10 with zero-point terms was off by 0.18 eV on average (8%), and missed our mark on the changes between like reactions (0.28 eV off, or about 100% of their mean size). On those molecules ωB97M-V (7%) and CCSD(T) (5%) met our marks. The highest step of one atom's removal didn't predict the measured activation energies of eight whole etches of Si and SiO₂, and missed our mark. Three of those, all by halogens or their atoms, had a stage for which no path to a stable product was found, and the other five were off by 0.8 eV on average (about 80%). These checks, and any counts of repeated searches, are from calculations in our DFT code, another code. The quickest 26 of 28 steps that were searched afresh in both codes had the same sort of outcome, though in one a search found only a part of the path. Their r²SCAN+rVV10 barriers and other energies differed by a mean 0.018 eV (under 2%), and by at most 0.05 eV but for two reaction energies (0.13 and 0.28 eV), whose searches probably found different products. The other 2 weren't compared. RPBE has no dispersion term, so can put a state that dispersion binds, as it does a large adsorbed molecule, far too high. The methods' agreement is therefore also counted without it. A value “on a cluster” is a hybrid's on the slab, corrected to the named method on a cluster that is cut from it, and so isn't independent of that hybrid's."], "members": [{"member": "(NH₂)", "note": "Its own record lists a doubt.", "r²SCAN+rVV10": 1.7, "CCSD(T) on a cluster": 1.96, "HSE06-D3(BJ)": 1.82, "rev-vdW-DF2": 1.6, "RPBE": 1.67, "ωB97M-V on a cluster": 1.83}, {"member": "F", "note": "Its own record lists a doubt.", "r²SCAN+rVV10": 1.87, "CCSD(T) on a cluster": 2.13, "HSE06-D3(BJ)": 1.98, "rev-vdW-DF2": 1.79, "RPBE": 1.87, "ωB97M-V on a cluster": 2.0}], "agreement": {"margin": 0.03, "all methods but CCSD(T) on a cluster and RPBE and ωB97M-V on a cluster": {"on_each_member's_sign": {"agree": 2, "disagree": 0}, "on_each_pair's_order": {"agree": 1, "disagree": 0}}, "all methods": {"on_each_member's_sign": {"agree": 2, "disagree": 0}, "on_each_pair's_order": {"agree": 1, "disagree": 0}}, "HSE06-D3(BJ) against r²SCAN+rVV10": {"on_each_member's_sign": {"agree": 2, "disagree": 0}, "on_each_pair's_order": {"agree": 1, "disagree": 0}, "mean_difference": 0.115, "mean_absolute_difference_as_percent_of_the_mean_size": 6.4, "mean_absolute_difference_in_changes_between_members_as_percent_of_their_mean_size": 5.9}, "rev-vdW-DF2 against r²SCAN+rVV10": {"on_each_member's_sign": {"agree": 2, "disagree": 0}, "on_each_pair's_order": {"agree": 1, "disagree": 0}, "mean_difference": -0.09, "mean_absolute_difference_as_percent_of_the_mean_size": 5.0, "mean_absolute_difference_in_changes_between_members_as_percent_of_their_mean_size": 11.8}, "CCSD(T) on a cluster against r²SCAN+rVV10": {"on_each_member's_sign": {"agree": 2, "disagree": 0}, "on_each_pair's_order": {"agree": 1, "disagree": 0}, "mean_difference": 0.26, "mean_absolute_difference_as_percent_of_the_mean_size": 14.6, "mean_absolute_difference_in_changes_between_members_as_percent_of_their_mean_size": 0.0}, "RPBE against r²SCAN+rVV10": {"on_each_member's_sign": {"agree": 2, "disagree": 0}, "on_each_pair's_order": {"agree": 1, "disagree": 0}, "mean_difference": -0.015, "mean_absolute_difference_as_percent_of_the_mean_size": 0.8, "mean_absolute_difference_in_changes_between_members_as_percent_of_their_mean_size": 17.6}, "ωB97M-V on a cluster against r²SCAN+rVV10": {"on_each_member's_sign": {"agree": 2, "disagree": 0}, "on_each_pair's_order": {"agree": 1, "disagree": 0}, "mean_difference": 0.13, "mean_absolute_difference_as_percent_of_the_mean_size": 7.3, "mean_absolute_difference_in_changes_between_members_as_percent_of_their_mean_size": 0.0}}}, {"quantity": "the saddle's energy from the gas, in eV", "methods_and_checks": ["Plane-wave PAW DFT on slabs in VASP 6.6.1, with no zero-point terms. A learned potential proposed the structures, r²SCAN+rVV10 converged them, and any other method is a single point on those. Where 17 saddles from the same search were set against experiments, mostly for small molecules on silicon and metals, r²SCAN+rVV10's energy from the gas was off by 0.38 eV on average (70% of their mean size), and too low in 16. Against seven measured activation energies of eliminations from silanes, halodisilanes and germanes in the gas, r²SCAN+rVV10 with zero-point terms was off by 0.18 eV on average (8%), and missed our mark on the changes between like reactions (0.28 eV off, or about 100% of their mean size). On those molecules ωB97M-V (7%) and CCSD(T) (5%) met our marks. The highest step of one atom's removal didn't predict the measured activation energies of eight whole etches of Si and SiO₂, and missed our mark. Three of those, all by halogens or their atoms, had a stage for which no path to a stable product was found, and the other five were off by 0.8 eV on average (about 80%). These checks, and any counts of repeated searches, are from calculations in our DFT code, another code. The quickest 26 of 28 steps that were searched afresh in both codes had the same sort of outcome, though in one a search found only a part of the path. Their r²SCAN+rVV10 barriers and other energies differed by a mean 0.018 eV (under 2%), and by at most 0.05 eV but for two reaction energies (0.13 and 0.28 eV), whose searches probably found different products. The other 2 weren't compared. RPBE has no dispersion term, so can put a state that dispersion binds, as it does a large adsorbed molecule, far too high. The methods' agreement is therefore also counted without it. A value “on a cluster” is a hybrid's on the slab, corrected to the named method on a cluster that is cut from it, and so isn't independent of that hybrid's."], "members": [{"member": "(NH₂)", "note": "Its own record lists a doubt.", "r²SCAN+rVV10": 0.83, "CCSD(T) on a cluster": 1.14, "HSE06-D3(BJ)": 0.99, "rev-vdW-DF2": 0.76, "RPBE": 1.17, "ωB97M-V on a cluster": 0.99}, {"member": "F", "note": "Its own record lists a doubt.", "r²SCAN+rVV10": 0.92, "CCSD(T) on a cluster": 1.25, "HSE06-D3(BJ)": 1.08, "rev-vdW-DF2": 0.86, "RPBE": 1.27, "ωB97M-V on a cluster": 1.09}], "agreement": {"margin": 0.03, "all methods but CCSD(T) on a cluster and RPBE and ωB97M-V on a cluster": {"on_each_member's_sign": {"agree": 2, "disagree": 0}, "on_each_pair's_order": {"agree": 1, "disagree": 0}}, "all methods": {"on_each_member's_sign": {"agree": 2, "disagree": 0}, "on_each_pair's_order": {"agree": 1, "disagree": 0}}, "HSE06-D3(BJ) against r²SCAN+rVV10": {"on_each_member's_sign": {"agree": 2, "disagree": 0}, "on_each_pair's_order": {"agree": 1, "disagree": 0}, "mean_difference": 0.16, "mean_absolute_difference_as_percent_of_the_mean_size": 18.3, "mean_absolute_difference_in_changes_between_members_as_percent_of_their_mean_size": 0.0}, "rev-vdW-DF2 against r²SCAN+rVV10": {"on_each_member's_sign": {"agree": 2, "disagree": 0}, "on_each_pair's_order": {"agree": 1, "disagree": 0}, "mean_difference": -0.065, "mean_absolute_difference_as_percent_of_the_mean_size": 7.4, "mean_absolute_difference_in_changes_between_members_as_percent_of_their_mean_size": 11.1}, "CCSD(T) on a cluster against r²SCAN+rVV10": {"on_each_member's_sign": {"agree": 2, "disagree": 0}, "on_each_pair's_order": {"agree": 1, "disagree": 0}, "mean_difference": 0.32, "mean_absolute_difference_as_percent_of_the_mean_size": 36.6, "mean_absolute_difference_in_changes_between_members_as_percent_of_their_mean_size": 22.2}, "RPBE against r²SCAN+rVV10": {"on_each_member's_sign": {"agree": 2, "disagree": 0}, "on_each_pair's_order": {"agree": 1, "disagree": 0}, "mean_difference": 0.345, "mean_absolute_difference_as_percent_of_the_mean_size": 39.4, "mean_absolute_difference_in_changes_between_members_as_percent_of_their_mean_size": 11.1}, "ωB97M-V on a cluster against r²SCAN+rVV10": {"on_each_member's_sign": {"agree": 2, "disagree": 0}, "on_each_pair's_order": {"agree": 1, "disagree": 0}, "mean_difference": 0.165, "mean_absolute_difference_as_percent_of_the_mean_size": 18.9, "mean_absolute_difference_in_changes_between_members_as_percent_of_their_mean_size": 11.1}}}, {"quantity": "the adsorption energy, in eV", "methods_and_checks": ["Plane-wave PAW DFT on slabs in VASP 6.6.1, with no zero-point terms. A learned potential proposed the structures, r²SCAN+rVV10 converged them, and any other method is a single point on those. Where 17 saddles from the same search were set against experiments, mostly for small molecules on silicon and metals, r²SCAN+rVV10's energy from the gas was off by 0.38 eV on average (70% of their mean size), and too low in 16. Against seven measured activation energies of eliminations from silanes, halodisilanes and germanes in the gas, r²SCAN+rVV10 with zero-point terms was off by 0.18 eV on average (8%), and missed our mark on the changes between like reactions (0.28 eV off, or about 100% of their mean size). On those molecules ωB97M-V (7%) and CCSD(T) (5%) met our marks. The highest step of one atom's removal didn't predict the measured activation energies of eight whole etches of Si and SiO₂, and missed our mark. Three of those, all by halogens or their atoms, had a stage for which no path to a stable product was found, and the other five were off by 0.8 eV on average (about 80%). These checks, and any counts of repeated searches, are from calculations in our DFT code, another code. The quickest 26 of 28 steps that were searched afresh in both codes had the same sort of outcome, though in one a search found only a part of the path. Their r²SCAN+rVV10 barriers and other energies differed by a mean 0.018 eV (under 2%), and by at most 0.05 eV but for two reaction energies (0.13 and 0.28 eV), whose searches probably found different products. The other 2 weren't compared. RPBE has no dispersion term, so can put a state that dispersion binds, as it does a large adsorbed molecule, far too high. The methods' agreement is therefore also counted without it. A value “on a cluster” is a hybrid's on the slab, corrected to the named method on a cluster that is cut from it, and so isn't independent of that hybrid's."], "members": [{"member": "(NH₂)", "note": "Its own record lists a doubt.", "r²SCAN+rVV10": -0.88, "CCSD(T) on a cluster": -0.81, "HSE06-D3(BJ)": -0.83, "rev-vdW-DF2": -0.84, "RPBE": -0.5, "ωB97M-V on a cluster": -0.85}, {"member": "F", "note": "Its own record lists a doubt.", "r²SCAN+rVV10": -0.95, "CCSD(T) on a cluster": -0.89, "HSE06-D3(BJ)": -0.91, "rev-vdW-DF2": -0.92, "RPBE": -0.61, "ωB97M-V on a cluster": -0.91}], "agreement": {"margin": 0.03, "all methods but CCSD(T) on a cluster and RPBE and ωB97M-V on a cluster": {"on_each_member's_sign": {"agree": 2, "disagree": 0}, "on_each_pair's_order": {"agree": 1, "disagree": 0}}, "all methods": {"on_each_member's_sign": {"agree": 2, "disagree": 0}, "on_each_pair's_order": {"agree": 1, "disagree": 0}}, "HSE06-D3(BJ) against r²SCAN+rVV10": {"on_each_member's_sign": {"agree": 2, "disagree": 0}, "on_each_pair's_order": {"agree": 1, "disagree": 0}, "mean_difference": 0.045, "mean_absolute_difference_as_percent_of_the_mean_size": 4.9, "mean_absolute_difference_in_changes_between_members_as_percent_of_their_mean_size": 14.3}, "rev-vdW-DF2 against r²SCAN+rVV10": {"on_each_member's_sign": {"agree": 2, "disagree": 0}, "on_each_pair's_order": {"agree": 1, "disagree": 0}, "mean_difference": 0.035, "mean_absolute_difference_as_percent_of_the_mean_size": 3.8, "mean_absolute_difference_in_changes_between_members_as_percent_of_their_mean_size": 14.3}, "CCSD(T) on a cluster against r²SCAN+rVV10": {"on_each_member's_sign": {"agree": 2, "disagree": 0}, "on_each_pair's_order": {"agree": 1, "disagree": 0}, "mean_difference": 0.065, "mean_absolute_difference_as_percent_of_the_mean_size": 7.1, "mean_absolute_difference_in_changes_between_members_as_percent_of_their_mean_size": 14.3}, "RPBE against r²SCAN+rVV10": {"on_each_member's_sign": {"agree": 2, "disagree": 0}, "on_each_pair's_order": {"agree": 1, "disagree": 0}, "mean_difference": 0.36, "mean_absolute_difference_as_percent_of_the_mean_size": 39.3, "mean_absolute_difference_in_changes_between_members_as_percent_of_their_mean_size": 57.1}, "ωB97M-V on a cluster against r²SCAN+rVV10": {"on_each_member's_sign": {"agree": 2, "disagree": 0}, "on_each_pair's_order": {"agree": 1, "disagree": 0}, "mean_difference": 0.035, "mean_absolute_difference_as_percent_of_the_mean_size": 3.8, "mean_absolute_difference_in_changes_between_members_as_percent_of_their_mean_size": 14.3}}}, {"quantity": "the reaction energy, in eV", "methods_and_checks": ["Plane-wave PAW DFT on slabs in VASP 6.6.1, with no zero-point terms. A learned potential proposed the structures, r²SCAN+rVV10 converged them, and any other method is a single point on those. Where 17 saddles from the same search were set against experiments, mostly for small molecules on silicon and metals, r²SCAN+rVV10's energy from the gas was off by 0.38 eV on average (70% of their mean size), and too low in 16. Against seven measured activation energies of eliminations from silanes, halodisilanes and germanes in the gas, r²SCAN+rVV10 with zero-point terms was off by 0.18 eV on average (8%), and missed our mark on the changes between like reactions (0.28 eV off, or about 100% of their mean size). On those molecules ωB97M-V (7%) and CCSD(T) (5%) met our marks. The highest step of one atom's removal didn't predict the measured activation energies of eight whole etches of Si and SiO₂, and missed our mark. Three of those, all by halogens or their atoms, had a stage for which no path to a stable product was found, and the other five were off by 0.8 eV on average (about 80%). These checks, and any counts of repeated searches, are from calculations in our DFT code, another code. The quickest 26 of 28 steps that were searched afresh in both codes had the same sort of outcome, though in one a search found only a part of the path. Their r²SCAN+rVV10 barriers and other energies differed by a mean 0.018 eV (under 2%), and by at most 0.05 eV but for two reaction energies (0.13 and 0.28 eV), whose searches probably found different products. The other 2 weren't compared. RPBE has no dispersion term, so can put a state that dispersion binds, as it does a large adsorbed molecule, far too high. The methods' agreement is therefore also counted without it. A value “on a cluster” is a hybrid's on the slab, corrected to the named method on a cluster that is cut from it, and so isn't independent of that hybrid's."], "members": [{"member": "(NH₂)", "note": "Its own record lists a doubt. It's to the lowest product found. The path's own is -0.60 eV in r²SCAN+rVV10.", "r²SCAN+rVV10": -0.85, "HSE06-D3(BJ)": -0.63, "rev-vdW-DF2": -0.77, "RPBE": -0.45}, {"member": "F", "note": "Its own record lists a doubt. It's to the lowest product found. The path's own is -0.49 eV in r²SCAN+rVV10.", "r²SCAN+rVV10": -0.69, "HSE06-D3(BJ)": -0.49, "rev-vdW-DF2": -0.61, "RPBE": -0.3}], "agreement": {"margin": 0.03, "all methods but RPBE": {"on_each_member's_sign": {"agree": 2, "disagree": 0}, "on_each_pair's_order": {"agree": 1, "disagree": 0}}, "all methods": {"on_each_member's_sign": {"agree": 2, "disagree": 0}, "on_each_pair's_order": {"agree": 1, "disagree": 0}}, "HSE06-D3(BJ) against r²SCAN+rVV10": {"on_each_member's_sign": {"agree": 2, "disagree": 0}, "on_each_pair's_order": {"agree": 1, "disagree": 0}, "mean_difference": 0.21, "mean_absolute_difference_as_percent_of_the_mean_size": 27.3, "mean_absolute_difference_in_changes_between_members_as_percent_of_their_mean_size": 12.5}, "rev-vdW-DF2 against r²SCAN+rVV10": {"on_each_member's_sign": {"agree": 2, "disagree": 0}, "on_each_pair's_order": {"agree": 1, "disagree": 0}, "mean_difference": 0.08, "mean_absolute_difference_as_percent_of_the_mean_size": 10.4, "mean_absolute_difference_in_changes_between_members_as_percent_of_their_mean_size": 0.0}, "RPBE against r²SCAN+rVV10": {"on_each_member's_sign": {"agree": 2, "disagree": 0}, "on_each_pair's_order": {"agree": 1, "disagree": 0}, "mean_difference": 0.395, "mean_absolute_difference_as_percent_of_the_mean_size": 51.3, "mean_absolute_difference_in_changes_between_members_as_percent_of_their_mean_size": 6.3}}}]}